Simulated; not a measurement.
{"formula": "PrPtF7", "space_group": "P2_1/c", "property": "refractive index and optical absorption", "method": {"name": "r²SCAN by independent particles, moved to HSE06's gap, without excitons, local fields, phonons or spin–orbit coupling", "program": "our DFT code", "known_error": "We have no test with 4f electrons held in the core, and in our tests on 54 other crystals with direct gaps over 1.2 eV, it missed the refractive index measured below the gap by 3% on average."}, "notes": ["If p, d or f levels of Pt form a band edge, spin–orbit coupling mixes them, which can brighten a weak or forbidden transition, though not one that parity forbids. The 4f electrons of Pr are held in the core, so every transition from or to them is missing, and the real crystal can absorb light below these onsets.", "If this gap lies between the filled and the empty d levels of Pt, excitations within that shell can absorb light far below it.", "The onsets share the error of HSE06's gap. We have no test on such crystals, and in our tests on nine compounds of Pd, Pt or Ir without moments, none an oxide, fluoride or chloride, HSE06 missed the measured gap by 0.3 eV on average, either way.", "The remaining notes are on the crystal's structure and ground state.", "Pr is calculated as trivalent, with its 4f electrons held in the core, so their moment and levels are left out. Its PAW file is pslibrary's, regenerated with an added f projector that was set by agreement with VASP.", "Pr's filled 4f level can really lie above the anions' bands, and narrow the gap greatly.", "The gap in r²SCAN is usually too narrow, unless a real 4f level lies inside it.", "With spin–orbit coupling a gap in r²SCAN is usually too narrow, so it needn't be nearer the real one than the gap without.", "The ground state's values with spin–orbit coupling are our DFT code's without it, plus the changes that VASP finds in r²SCAN, since our DFT code can't add it with our PAW files that hold 4f electrons in the core."], "caution": "Some of these results are doubtful; see the notes after them.", "values": {"refractive_index_at_long_wavelengths": 1.6, "electronic_permittivity": 2.57, "refractive_index_at_589_nm": 1.62, "refractive_index_at_589_nm_by_polarisation": {"along b": 1.62, "nearly perpendicular to the ab plane": 1.62, "at 3° from a": 1.63}, "birefringence_at_long_wavelengths": 0.015, "birefringence_at_589_nm": 0.016, "abbe_number": 49, "onset_of_direct_absorption_at_1_per_μm_eV": 4.93, "onset_above_band_gap_eV": 0.18, "onset_of_direct_absorption_at_10_per_μm_eV": 7.11, "direct_absorption_at_589_nm_per_μm": 0, "efficiency_of_an_ideal_solar_cell_0.5_μm_thick_by_direct_absorption_percent": 0.0}, "structure": {"cell": {"a": 9.177, "b": 5.573, "c": 12.301, "beta": 118.47}, "sites": [["Pr", "4e", 0.1889, 0.2386, 0.2635], ["Pt", "4e", 0.2731, 0.7442, 0.0418], ["F", "4e", 0.033, 0.7422, 0.9511], ["F", "4e", 0.0383, 0.6097, 0.7294], ["F", "4e", 0.261, 0.5628, 0.1716], ["F", "4e", 0.2723, 0.036, 0.1271], ["F", "4e", 0.2801, 0.0523, 0.4616], ["F", "4e", 0.2898, 0.5704, 0.4148], ["F", "4e", 0.4871, 0.2358, 0.3638]], "relaxed_in": "r²SCAN", "starting_structure": "a calculated one from the Materials Project"}, "ground_state": {"method": "r²SCAN", "program": "our DFT code", "energy_above_hull_meV_per_atom": 0, "magnetic_order_without_4f_moments": "none"}, "notes_on_the_results": {"notes": ["Every transition is moved up by 1.69 eV, which makes the least direct gap 4.76 eV, as in HSE06. That is also its band gap, to within 0.02 eV.", "The transition across r²SCAN's least direct gap, at Γ, is forbidden or nearly so: its Kane energy 2|p|²/m is under 0.01 eV. The first transition at that point whose mean Kane energy is 1 eV or more lies 2.74 eV higher.", "The polarisations' onsets lie close together: their spread, from where one reaches 1 per μm to where all do, is 0.02 eV.", "Up to 12 eV, the mean ε₂, smoothed by 0.1 eV, has peaks of 0.46 at 5.2 eV, 2.9 at 7.7 eV, 9.5 at 9.2 eV and 0.85 at 10.7 eV.", "Spin–orbit coupling, which is left out, narrows the least direct gap by an estimated 0.23 eV, and may move the onsets by as much.", "The remaining notes are on the crystal's structure and ground state.", "The ground state's band edges weren't searched for again with spin–orbit coupling, so its gap with that may be too wide."]}, "run_times": {"this_property": ["Our DFT code, HSE06 single point with band energies (36 atoms, 12 k-points, bands at 8 k-points): 8.2 min on 16 vCPUs (AMD EPYC).", "Our DFT code, r²SCAN single point with independent-particle optics (36 atoms, 36 k-points, 18-point k-mesh for the optics, 311 bands, k·p interpolation between the k-points): 35 s on 16 vCPUs (AMD EPYC).", "Our DFT code, r²SCAN single point with independent-particle optics (36 atoms, 36 k-points, 1 k-point for the optics, 99 empty bands): 29 s on 16 vCPUs (AMD EPYC).", "Together these used 2.5 vCPU-hours."]}}